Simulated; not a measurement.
{"formula": "Zr4CN3", "space_group": "Pm-3m", "property": "optical response and colour of a metal", "method": {"name": "r²SCAN", "program": "dft", "known_error": "In our tests on 21 metals, its reflectance near 633 nm missed the measured one by 4 percentage points in the median, but by 19 to 28 in copper, TiN and AuAl₂, and in an earlier test by 38 in VN."}, "notes": ["The spectrum is that of independent particles, without local fields or spin–orbit coupling. The free electrons' damping isn't calculated, but taken as 0.1 eV. The transitions between bands are smeared by 0.1 eV, and their lifetimes, which would smooth peaks and dips, are left out.", "A reflectance is a flat surface's at normal incidence, and the colour is that of its mirror reflection in daylight. They and ε are means over polarisations. The film is free-standing and has that mean ε, and the sunlight is AM1.5G. The sphere is far smaller than the wavelength, and a value for a range is a mean over photon energy. The dip is the lowest clear local minimum from 390 to 750 nm, and its place is only rough.", "The lowest plasmon is taken as the first energy at which ε₁ rises through zero with an ε₂ under 2, or under 5 if that zero is sharp. The strongest peak of energy loss can lie far higher."], "structure": {"cell": {"a": 4.617}, "sites": [["Zr", "1a", 0, 0, 0], ["Zr", "3c", 0, 0.5, 0.5], ["C", "1b", 0.5, 0.5, 0.5], ["N", "3d", 0.5, 0, 0]], "relaxed_in": "r²SCAN", "starting_structure": "a calculated one from the Alexandria database"}, "values": {"unscreened_plasma_energy_of_free_electrons_eV": 7.06, "lowest_plasmon_eV": 2.61, "interband_onset_eV": null, "width_of_clear_window_above_plasmon_eV": 0.0, "reflectance_percent": {"450 nm": 11, "550 nm": 77, "633 nm": 85, "650 nm": 85}, "permittivity_at_633_nm": {"ε1": -9.2, "ε2": 2.6}, "dip_in_reflectance": {"wavelength_nm": 450, "reflectance_percent": 11}, "interband_ε2": {"0.5 eV": 74, "0.75 eV": 15, "1 eV": 5.2, "1.25 eV": 3.0, "1.5 eV": 2.8, "2 eV": 1.7, "3 eV": 2.7, "5 eV": 8.3}, "plasmonic_quality_−ε1/ε2_at_633_nm": 3.6, "colour_CIELAB": {"L*": 88, "a*": -7, "b*": 69, "C*": 70}, "sunlight_absorbed_by_an_opaque_piece_percent": 25, "daylight_through_a_10_nm_film_percent": 76, "absorption_of_a_small_sphere_in_water_um2_per_um3": {"400 to 700 nm": 44, "700 to 1350 nm": 2.0}, "mean_interband_ε2_from_800_to_2500_nm": 13}, "ground_state": {"method": "r²SCAN", "program": "dft", "energy_above_hull_meV_per_atom": 5, "magnetic_order": "none"}, "notes_on_the_results": {"notes": ["With the transitions between bands, the lowest plasmon lies at 2.61 eV, where the mean ε₁ rises through zero and ε₂, with the free electrons' part, is 1.7.", "Up to 8 eV, the mean ε₂ of the transitions between bands has a local peak of 9.1 at 5.4 eV. It is already over 1 at 0.3 eV, the lowest energy that is looked at, so no onset is given. It is over 1 at the plasmon, so no clear window, in which it would stay under 1, opens there.", "Between 0.5 and 5 eV, a small sphere of it in water absorbs with its most prominent peak at 2.31 eV, where its cross-section for each volume is 172 μm² per μm³ and ε is −3.5 + 1.4i. The sphere's plasmon needs ε₁ near −3.5 and a small ε₂."]}, "run_times": {"this_property": ["r²SCAN single point with independent-particle optics (8 atoms, 686 k-points, 52 empty bands): 5.5 min on 4 vCPUs (AMD EPYC)."]}}